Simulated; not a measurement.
{"formula": "ErRh2Ge2", "space_group": "I4/mmm", "property": "Bader charges", "method": {"name": "r²SCAN, with Bader's analysis of the density", "program": "our DFT code", "known_error": "In our tests on ten compounds of lanthanides with 4f in the core, our DFT code's charge on the lanthanide was 0.03 to 0.08 e higher than VASP's, and no other element's differed by more."}, "notes": ["A Bader charge is not an oxidation state: in a salt it's usually smaller, and in an alloy it also counts how the atoms share the space.", "Our own script averages the atoms' charges, and gives any maximum of the density on a bond between two like atoms of a non-metal or metalloid to those atoms.", "Electrons between the atoms, as in an electride, count as an atom's unless the density has a maximum there.", "The remaining notes are on the crystal's structure and ground state.", "Er is calculated as trivalent, with its 4f electrons held in the core, so their moment and levels are left out. Its PAW file is pslibrary's, regenerated with an added f projector that was set by agreement with VASP."], "values": {"mean_charges_e": {"Er": 1.71, "Rh": -0.69, "Ge": -0.16}, "mean_basin_volumes_Å3": {"Er": 15.9, "Rh": 18.4, "Ge": 16.5}}, "structure": {"cell": {"a": 4.092, "c": 10.242}, "sites": [["Er", "2a", 0, 0, 0], ["Rh", "4d", 0, 0.5, 0.25], ["Ge", "4e", 0, 0, 0.3789]], "relaxed_in": "r²SCAN", "starting_structure": "a calculated one from the Materials Project"}, "ground_state": {"method": "r²SCAN", "program": "our DFT code", "energy_above_hull_meV_per_atom": 0, "magnetic_order_without_4f_moments": "none"}, "run_times": {"this_property": ["Our DFT code, r²SCAN single point with Bader charges (5 atoms, 1,125 k-points): 14 s on 4 vCPUs (AMD EPYC)."]}}